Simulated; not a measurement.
{"series": "Core levels after a step on hydroxylated monoclinic HfO₂(-111), with 2.3 terminal OH and 2.3 bridging OH per nm²: a precursor of Hf binds at O–H and loses Cl as HCl", "what_changes": "the rest of the precursor", "about": "These values are gathered from the members' own records, and the series may have further members that aren't given here. A pair of members is compared in the methods that have both. The methods disagree on it if two put it in opposite orders, each by more than any stated margin, and it's otherwise too close to tell if one is within that margin. Signs are counted likewise. A percentage is null where the mean size is within the margin. Agreement between methods doesn't show that they're right.", "quantities": [{"quantity": "Hf 4f7/2 binding energy from the clean face's vacuum level, in eV", "methods_and_checks": ["Plane-wave PAW DFT in VASP 6.6.1, as the difference of total energies with and without a core hole, corrected on a surface for the hole's periodic images. Each functional takes the same structure, which r²SCAN+rVV10 in our DFT code relaxed, mostly from a learned potential's proposal. Each element's binding energies are tied to one measured line, so the functionals' agreement on their size shows little, and it's their changes between members that test them. The runs have a frozen core, and on our test molecules r²SCAN's 2p shifts of Al, Si, P and S were on average 6 to 7% larger than all-electron PySCF's, by up to 0.6 eV, and some metals' were off by as large a share or more. A small shift whose initial- and final-state parts nearly cancel can be off by a larger one. A member with unlike atoms of an element gives the sort that its note names. Unless the quantity names an element, that atom can be of another element from one member to the next, as the one that binds comes first. Outside metals each face has its own zero, its vacuum level, so a change of binding energy between faces includes that of their potentials, and spectra wouldn't show it as it stands. Members can differ in their site and coverage, and their own records have the known errors."], "members": [{"member": "HfCl₄", "note": "4f7/2 of Hf in Cl3Hf, bonded to 3 Cl, and to 3 O of the surface; its own record has a doubt; its sort is unchecked against measurements", "r²SCAN": 21.97, "HSE06": 21.99, "PBEsol": 21.55}, {"member": "HfCp₂Cl₂", "note": "4f7/2 of Hf in C10H10ClHf, bonded to 10 C and Cl, and to O of the surface; its own record has a doubt; its sort is unchecked against measurements", "r²SCAN": 21.43, "HSE06": 21.33, "PBEsol": 21.13}], "agreement": {"margin": 0.1, "all methods": {"on_each_member's_sign": {"agree": 2, "disagree": 0}, "on_each_pair's_order": {"agree": 1, "disagree": 0}}, "HSE06 against r²SCAN": {"on_each_member's_sign": {"agree": 2, "disagree": 0}, "on_each_pair's_order": {"agree": 1, "disagree": 0}, "mean_difference": -0.04, "mean_absolute_difference_as_percent_of_the_mean_size": 0.3, "mean_absolute_difference_in_changes_between_members_as_percent_of_their_mean_size": 22.2}, "PBEsol against r²SCAN": {"on_each_member's_sign": {"agree": 2, "disagree": 0}, "on_each_pair's_order": {"agree": 1, "disagree": 0}, "mean_difference": -0.36, "mean_absolute_difference_as_percent_of_the_mean_size": 1.7, "mean_absolute_difference_in_changes_between_members_as_percent_of_their_mean_size": 22.2}}}, {"quantity": "Cl 2p3/2 binding energy from the clean face's vacuum level, in eV", "methods_and_checks": ["Plane-wave PAW DFT in VASP 6.6.1, as the difference of total energies with and without a core hole, corrected on a surface for the hole's periodic images. Each functional takes the same structure, which r²SCAN+rVV10 in our DFT code relaxed, mostly from a learned potential's proposal. Each element's binding energies are tied to one measured line, so the functionals' agreement on their size shows little, and it's their changes between members that test them. The runs have a frozen core, and on our test molecules r²SCAN's 2p shifts of Al, Si, P and S were on average 6 to 7% larger than all-electron PySCF's, by up to 0.6 eV, and some metals' were off by as large a share or more. A small shift whose initial- and final-state parts nearly cancel can be off by a larger one. A member with unlike atoms of an element gives the sort that its note names. Unless the quantity names an element, that atom can be of another element from one member to the next, as the one that binds comes first. Outside metals each face has its own zero, its vacuum level, so a change of binding energy between faces includes that of their potentials, and spectra wouldn't show it as it stands. Members can differ in their site and coverage, and their own records have the known errors."], "members": [{"member": "HfCl₄", "note": "2p3/2 of Cl in Cl3Hf, bonded to Hf, and to Hf of the surface; the mean of 1 at 203.58 and 1 at 203.93 in r²SCAN; its own record has a doubt; its sort is unchecked against measurements", "r²SCAN": 203.75, "HSE06": 203.78, "PBEsol": 203.76}, {"member": "HfCp₂Cl₂", "note": "2p3/2 of Cl in C10H10ClHf, bonded to Hf, and to Hf of the surface; its own record has a doubt; its sort is unchecked against measurements", "r²SCAN": 204.12, "HSE06": 204.13, "PBEsol": 204.12}], "agreement": {"margin": 0.1, "all methods": {"on_each_member's_sign": {"agree": 2, "disagree": 0}, "on_each_pair's_order": {"agree": 1, "disagree": 0}}, "HSE06 against r²SCAN": {"on_each_member's_sign": {"agree": 2, "disagree": 0}, "on_each_pair's_order": {"agree": 1, "disagree": 0}, "mean_difference": 0.02, "mean_absolute_difference_as_percent_of_the_mean_size": 0.0, "mean_absolute_difference_in_changes_between_members_as_percent_of_their_mean_size": 5.4}, "PBEsol against r²SCAN": {"on_each_member's_sign": {"agree": 2, "disagree": 0}, "on_each_pair's_order": {"agree": 1, "disagree": 0}, "mean_difference": 0.005, "mean_absolute_difference_as_percent_of_the_mean_size": 0.0, "mean_absolute_difference_in_changes_between_members_as_percent_of_their_mean_size": 2.7}}}, {"quantity": "shift from the substrate's own line, of a surface atom that the species has changed, in eV", "methods_and_checks": ["Plane-wave PAW DFT in VASP 6.6.1, as the difference of total energies with and without a core hole, corrected on a surface for the hole's periodic images. Each functional takes the same structure, which r²SCAN+rVV10 in our DFT code relaxed, mostly from a learned potential's proposal. Each element's binding energies are tied to one measured line, so the functionals' agreement on their size shows little, and it's their changes between members that test them. The runs have a frozen core, and on our test molecules r²SCAN's 2p shifts of Al, Si, P and S were on average 6 to 7% larger than all-electron PySCF's, by up to 0.6 eV, and some metals' were off by as large a share or more. A small shift whose initial- and final-state parts nearly cancel can be off by a larger one. A member with unlike atoms of an element gives the sort that its note names. Unless the quantity names an element, that atom can be of another element from one member to the next, as the one that binds comes first. Outside metals each face has its own zero, its vacuum level, so a change of binding energy between faces includes that of their potentials, and spectra wouldn't show it as it stands. Members can differ in their site and coverage, and their own records have the known errors."], "members": [{"member": "HfCl₄", "note": "1s of surface O bonded to 2 Hf, and to Hf of the species; its own record has a doubt; its sort is unchecked against measurements", "r²SCAN": -0.14, "HSE06": -0.13, "PBEsol": -0.16}, {"member": "HfCp₂Cl₂", "note": "4f7/2 of surface Hf bonded to 6 O, and to Cl of the species; its own record has a doubt; its sort is unchecked against measurements", "r²SCAN": 0.25, "HSE06": 0.28, "PBEsol": 0.23}], "agreement": {"margin": 0.1, "all methods": {"on_each_member's_sign": {"agree": 2, "disagree": 0}, "on_each_pair's_order": {"agree": 1, "disagree": 0}}, "HSE06 against r²SCAN": {"on_each_member's_sign": {"agree": 2, "disagree": 0}, "on_each_pair's_order": {"agree": 1, "disagree": 0}, "mean_difference": 0.02, "mean_absolute_difference_as_percent_of_the_mean_size": 10.3, "mean_absolute_difference_in_changes_between_members_as_percent_of_their_mean_size": 5.1}, "PBEsol against r²SCAN": {"on_each_member's_sign": {"agree": 2, "disagree": 0}, "on_each_pair's_order": {"agree": 1, "disagree": 0}, "mean_difference": -0.02, "mean_absolute_difference_as_percent_of_the_mean_size": 10.3, "mean_absolute_difference_in_changes_between_members_as_percent_of_their_mean_size": 0.0}}}]}